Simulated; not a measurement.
{"formula": "Ni4Rh5", "space_group": "I4/mmm", "property": "Bader charges", "method": {"name": "r²SCAN, with Bader's analysis of the density", "program": "our DFT code", "known_error": "In our tests on over 100 crystals, our DFT code's and VASP's mean charges of an element differed by 0.01 e in the median, and by about 0.3 e at most, in perchlorates, where our DFT code's match a calculation with all the electrons."}, "notes": ["A Bader charge is not an oxidation state: in a salt it's usually smaller, and in an alloy it also counts how the atoms share the space.", "Our own script averages the atoms' charges, and gives any maximum of the density on a bond between two like atoms of a non-metal or metalloid to those atoms.", "Electrons between the atoms, as in an electride, count as an atom's unless the density has a maximum there.", "The remaining notes are on the crystal's structure and ground state.", "r²SCAN can give a metal moments that are too large, or that the real one lacks, and can choose the wrong order."], "caution": "The crystal's structure or ground state is in some doubt; see the notes after the results.", "values": {"mean_charges_e": {"Ni": 0.15, "Rh": -0.12}, "mean_basin_volumes_Å3": {"Ni": 10.8, "Rh": 14.1}}, "structure": {"cell": {"a": 7.831, "c": 3.703}, "sites": [["Ni", "8i", 0.3387, 0, 0], ["Rh", "2a", 0, 0, 0], ["Rh", "8h", 0.3306, 0.3306, 0]], "relaxed_in": "r²SCAN", "starting_structure": "a calculated one from the Alexandria database"}, "ground_state": {"method": "r²SCAN", "program": "our DFT code", "energy_above_hull_meV_per_atom": 39, "magnetic_order": "ferromagnetic"}, "notes_on_the_results": {"notes": ["The remaining notes are on the crystal's structure and ground state.", "The ground state leaves out spin–orbit coupling, which is strong on Rh, and can change or remove the moments, and with them the order and any gap."]}, "run_times": {"this_property": ["Our DFT code, r²SCAN single point with Bader charges (9 atoms, 1,029 k-points, spin-polarised): 45 s on 16 vCPUs (Intel Xeon)."]}}